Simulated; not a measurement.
{"formula": "Ca8Rh3Ag2", "space_group": "Cmmm", "property": "Bader charges", "method": {"name": "r²SCAN, with Bader's analysis of the density", "program": "our DFT code", "known_error": "In our tests on over 100 crystals, our DFT code's and VASP's mean charges of an element differed by 0.01 e in the median, and by about 0.3 e at most, in perchlorates, where our DFT code's match a calculation with all the electrons."}, "notes": ["Sites are numbered by element in the order of the structure's list, and are given only where an element's atoms differ by 0.05 e or more.", "A Bader charge is not an oxidation state: in a salt it's usually smaller, and in an alloy it also counts how the atoms share the space.", "Our own script averages the atoms' charges, and gives any maximum of the density on a bond between two like atoms of a non-metal or metalloid to those atoms.", "Electrons between the atoms, as in an electride, count as an atom's unless the density has a maximum there."], "values": {"mean_charges_e": {"Ca": 1.24, "Rh": -2.1, "Ag": -1.81}, "charges_of_unlike_sites_e": {"Rh1": -1.62, "Rh2": -2.35}, "mean_basin_volumes_Å3": {"Ca": 16.7, "Rh": 40.2, "Ag": 49.5}}, "structure": {"cell": {"a": 9.896, "b": 14.342, "c": 4.979}, "sites": [["Ca", "4i", 0, 0.1153, 0], ["Ca", "4i", 0, 0.3856, 0], ["Ca", "8q", 0.2474, 0.3858, 0.5], ["Rh", "2c", 0.5, 0, 0.5], ["Rh", "4g", 0.2528, 0, 0], ["Ag", "4j", 0, 0.2529, 0.5]], "relaxed_in": "r²SCAN", "starting_structure": "a calculated one from the Alexandria database"}, "ground_state": {"method": "r²SCAN", "program": "our DFT code", "energy_above_hull_meV_per_atom": 80, "magnetic_order": "none"}, "run_times": {"this_property": ["Our DFT code, r²SCAN single point with Bader charges (13 atoms, 250 k-points): 10 s on 16 vCPUs (AMD EPYC)."]}}